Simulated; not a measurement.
{"formula": "HfZrO4", "space_group": "P2_1", "property": "piezoelectric response", "method": {"name": "r²SCAN, from the Berry phases and stresses of strained cells, the Born charges and the vibrations at Γ, at 0 K", "program": "dft", "known_error": "In our tests of r²SCAN on three crystals like wurtzite, d₃₃ was 2 to 20% from the measured one, and a soft crystal's coefficients, or those whose electrons' and atoms' parts largely cancel, can be much further off."}, "notes": ["The coefficients are the independent ones of one domain, in Voigt's notation, with x along a and y in the plane of a and b. e is for a held strain, and d for a free crystal.", "The values leave out spin–orbit coupling.", "The remaining notes are on the crystal's structure and ground state.", "The gap in r²SCAN is typically 20 to 30% too narrow, by our tests."], "values": {"largest_longitudinal_e_C_per_m2": 1.44, "largest_longitudinal_d_pC_per_N": 3.1, "largest_shear_d_pC_per_N": 7.5, "size_of_hydrostatic_d_pC_per_N": 7.7, "largest_longitudinal_g_mV_m_per_N": 15.4, "largest_thickness_coupling_k2_percent": 2.8, "largest_shear_thickness_coupling_k2_percent": 2.2, "largest_clamped_film_e31f_C_per_m2": 1.51, "largest_harvesting_figure_GPa": 10.2, "e_C_per_m2": {"e14": 0.01, "e16": 0.69, "e21": -1.67, "e22": -1.39, "e23": -1.87, "e25": 0.07, "e34": -0.3, "e36": 0.03}, "d_pC_per_N": {"d14": 0.2, "d16": 7.5, "d21": -2.3, "d22": -1.8, "d23": -3.6, "d25": 0.6, "d34": -3.4, "d36": 0.3}, "elastic_constants_GPa": {"C11": 403, "C12": 130, "C13": 143, "C22": 396, "C23": 108, "C33": 374, "C44": 89.1, "C55": 129, "C66": 91.8, "C15": 4.1, "C25": 0.9, "C35": 0.2, "C46": -1.6}}, "structure": {"cell": {"a": 5.051, "b": 5.078, "c": 5.267, "beta": 90.03}, "sites": [["Hf", "2a", 0.2324, 0, 0.032], ["Zr", "2a", 0.2341, 0.5011, 0.4687], ["O", "2a", 0.0367, 0.2498, 0.7327], ["O", "2a", 0.0386, 0.7501, 0.7709], ["O", "2a", 0.428, 0.1387, 0.3662], ["O", "2a", 0.4338, 0.6433, 0.133]], "relaxed_in": "r²SCAN", "starting_structure": "an ordered model of a disordered alloy, made by putting other elements into a structure from the Materials Project or the Crystallography Open Database and relaxing it with the learned potential PET-OMat"}, "ground_state": {"method": "r²SCAN", "program": "dft", "energy_above_hull_meV_per_atom": 19, "magnetic_order": "none"}, "notes_on_the_results": {"notes": ["The longitudinal e is largest in size along (x, y, z) = (0.00, 0.87, 0.49), at −1.44 C/m². Of that, +0.24 comes from the electrons with the atoms held, and −1.68 from the atoms' shifts.", "A plate's most nearly longitudinal thickness vibration has a coupling k² of up to 2.8%, with the plate's normal along (x, y, z) = (−0.03, 0.76, 0.65). Along it, the static permittivity with the cell held is 22.9, and the stiffness against stretching is 338 GPa. A shear thickness vibration's k² is up to 2.2%, with the normal along a. Its motion is along (x, y, z) = (0.00, 1.00, 0.00), with an e of 0.69 C/m² in size and a stiffness at zero field of 91.8 GPa. The static permittivity along that normal is 25.8.", "In a film that its substrate holds in the plane, the transverse coefficient e₃₁,f, which is the charge on its faces for a stretch in the plane, is up to 1.51 C/m² in size, with the film's normal along b. With that normal, e₃₁,f is −1.51 C/m² for a stretch along (x, y, z) = (−0.23, 0.00, 0.97), against −1.20 for one across that. Of the −1.51, −0.53 comes from the electrons with the atoms held, and −0.98 from the atoms' shifts. The harvesting figure e₃₁,f²/ε is up to 10.2 GPa, with the normal along b, where the film's relative permittivity is 25.2.", "In size, the largest longitudinal d is 3.1 pC/N, along (x, y, z) = (−0.04, 0.67, 0.74). The largest voltage coefficient g of a plate with electrodes on its faces, which is d over the free crystal's permittivity, both along its normal, is 15.4 mV m/N, along (x, y, z) = (−0.04, 0.62, 0.78). The largest shear coefficient of any cut is 7.5 pC/N in size, with the field along a, and the shear in a plane that contains the field. The hydrostatic coefficient, which is the polarisation that an equal pressure on all sides gives, is 7.7 pC/N in size. For a field along the polar axis, in whichever sense gives the larger result, the least of the three principal strain coefficients is 1.8 pC/N, so the crystal swells in every direction."]}, "run_times": {"this_property": ["r²SCAN DFPT Γ-point phonons, permittivity and Born charges with their ground state (12 atoms, 90 k-points, 90-point k-mesh for the density and further k-points of its own for the field's response): 1.8 min on 4 vCPUs (Intel Xeon 6975P-C).", "r²SCAN single point with Berry-phase polarisation, 9 runs (12 atoms, 5×5×5 k-mesh): 23 to 87 s each on 4 vCPUs, summing to 7.0 min.", "Together these used 35 vCPU-minutes."]}}